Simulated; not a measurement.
{"formula": "SeF", "space_group": "P1", "property": "Bader charges", "method": {"name": "r²SCAN+rVV10, with Bader's analysis of the density", "program": "our DFT code", "known_error": "In our tests on over 100 crystals, our DFT code's and VASP's mean charges of an element differed by 0.01 e in the median, and by about 0.3 e at most, in perchlorates, where our DFT code's match a calculation with all the electrons."}, "notes": ["Sites are numbered by element in the order of the structure's list, and are given only where an element's atoms differ by 0.05 e or more.", "A Bader charge is not an oxidation state: in a salt it's usually smaller, and in an alloy it also counts how the atoms share the space.", "Our own script averages the atoms' charges, and gives any maximum of the density on a bond between two like atoms of a non-metal or metalloid to those atoms.", "The remaining notes are on the crystal's structure and ground state.", "The gap of a halide in r²SCAN+rVV10 is typically 25 to 35% too narrow, by our tests."], "caution": "The crystal's structure or ground state is in some doubt; see the notes after the results.", "structure": {"cell": {"a": 4.871, "b": 4.538, "c": 7.569, "alpha": 100.03, "beta": 103.29, "gamma": 98.06}, "sites": [["Se", "1a", 0, 0, 0], ["Se", "1a", 0.1089, 0.6205, 0.666], ["Se", "1a", 0.4187, 0.0013, 0.233], ["Se", "1a", 0.6628, 0.6648, 0.0945], ["F", "1a", 0.1384, 0.4414, 0.4505], ["F", "1a", 0.4356, 0.895, 0.6951], ["F", "1a", 0.7475, 0.4046, 0.6141], ["F", "1a", 0.944, 0.8885, 0.5719]], "relaxed_in": "r²SCAN+rVV10", "starting_structure": "a calculated one from the Alexandria database"}, "values": {"mean_charges_e": {"Se": 0.63, "F": -0.63}, "charges_of_unlike_sites_e": {"Se1": 0.0, "Se2": 2.33, "Se3": 0.15, "Se4": 0.06}, "mean_basin_volumes_Å3": {"Se": 24.7, "F": 14.7}}, "ground_state": {"method": "r²SCAN+rVV10", "program": "our DFT code", "energy_above_hull_meV_per_atom": 38, "magnetic_order": "none"}, "notes_on_the_results": {"notes": ["The remaining notes are on the crystal's structure and ground state.", "The crystal's relaxation moved far from the starting structure."]}, "run_times": {"this_property": ["Our DFT code, r²SCAN+rVV10 single point with Bader charges (8 atoms, 280 k-points): 15 s on 16 vCPUs (Intel Xeon)."]}}